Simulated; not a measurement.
{"series": "Responses to fields and strains: GaN with 8 Zn on cation sites and 8 Hf on cation sites, in a cell of 48 formula units, as a film", "what_changes": "the strain", "about": "These values are gathered from the members' own records, and the series may have further members that aren't given here. A pair of members is compared in the methods that have both. The methods disagree on it if two put it in opposite orders, each by more than any stated margin, and it's otherwise too close to tell if one is within that margin. Signs are counted likewise. A percentage is null where the mean size is within the margin. Agreement between methods doesn't show that they're right.", "quantities": [{"quantity": "the wurtzite phase's static permittivity along c", "methods_and_checks": ["DFT, for one domain at 0 K, from structures that the learned potential PET-MAD proposed. Each functional has its own relaxations. Against measurements, the static permittivity of stress-free cells in r²SCAN+rVV10 had errors of +0 to +1% (2 values) in GaN."], "members": [{"member": "-2%", "r²SCAN+rVV10": 12.15, "r²SCAN": 12.22, "PBEsol": 12.9, "LDA": 12.48}, {"member": "0%", "r²SCAN+rVV10": 13.39, "r²SCAN": 13.39, "PBEsol": 14.25, "LDA": 13.89}, {"member": "2%", "r²SCAN+rVV10": 15.09, "r²SCAN": 15.02, "PBEsol": 16.33, "LDA": 15.96}], "agreement": {"margin": 0.05, "all methods": {"on_each_member's_sign": {"agree": 3, "disagree": 0}, "on_each_pair's_order": {"agree": 3, "disagree": 0}}, "r²SCAN against r²SCAN+rVV10": {"on_each_member's_sign": {"agree": 3, "disagree": 0}, "on_each_pair's_order": {"agree": 3, "disagree": 0}, "mean_difference": 0.0, "mean_absolute_difference_as_percent_of_the_mean_size": 0.3, "mean_absolute_difference_in_changes_between_members_as_percent_of_their_mean_size": 4.8}, "PBEsol against r²SCAN+rVV10": {"on_each_member's_sign": {"agree": 3, "disagree": 0}, "on_each_pair's_order": {"agree": 3, "disagree": 0}, "mean_difference": 0.95, "mean_absolute_difference_as_percent_of_the_mean_size": 7.0, "mean_absolute_difference_in_changes_between_members_as_percent_of_their_mean_size": 16.7}, "LDA against r²SCAN+rVV10": {"on_each_member's_sign": {"agree": 3, "disagree": 0}, "on_each_pair's_order": {"agree": 3, "disagree": 0}, "mean_difference": 0.567, "mean_absolute_difference_as_percent_of_the_mean_size": 4.2, "mean_absolute_difference_in_changes_between_members_as_percent_of_their_mean_size": 18.4}}}, {"quantity": "the wurtzite phase's e33, in C/m²", "methods_and_checks": ["DFT, for one domain at 0 K, from structures that the learned potential PET-MAD proposed. Each functional has its own relaxations. This quantity wasn't checked against measurements in GaN."], "members": [{"member": "-2%", "r²SCAN+rVV10": 0.97, "r²SCAN": 0.86, "PBEsol": 0.91, "LDA": 1.01}, {"member": "0%", "r²SCAN+rVV10": 1.61, "r²SCAN": 1.47, "PBEsol": 1.57, "LDA": 1.73}, {"member": "2%", "r²SCAN+rVV10": 2.24, "r²SCAN": 2.1, "PBEsol": 2.27, "LDA": 2.41}], "agreement": {"margin": 0.015, "all methods": {"on_each_member's_sign": {"agree": 3, "disagree": 0}, "on_each_pair's_order": {"agree": 3, "disagree": 0}}, "r²SCAN against r²SCAN+rVV10": {"on_each_member's_sign": {"agree": 3, "disagree": 0}, "on_each_pair's_order": {"agree": 3, "disagree": 0}, "mean_difference": -0.13, "mean_absolute_difference_as_percent_of_the_mean_size": 8.1, "mean_absolute_difference_in_changes_between_members_as_percent_of_their_mean_size": 2.4}, "PBEsol against r²SCAN+rVV10": {"on_each_member's_sign": {"agree": 3, "disagree": 0}, "on_each_pair's_order": {"agree": 3, "disagree": 0}, "mean_difference": -0.0233, "mean_absolute_difference_as_percent_of_the_mean_size": 2.7, "mean_absolute_difference_in_changes_between_members_as_percent_of_their_mean_size": 7.1}, "LDA against r²SCAN+rVV10": {"on_each_member's_sign": {"agree": 3, "disagree": 0}, "on_each_pair's_order": {"agree": 3, "disagree": 0}, "mean_difference": 0.11, "mean_absolute_difference_as_percent_of_the_mean_size": 6.8, "mean_absolute_difference_in_changes_between_members_as_percent_of_their_mean_size": 10.2}}}, {"quantity": "the wurtzite phase's d33 with its plane clamped, in pm/V", "methods_and_checks": ["DFT, for one domain at 0 K, from structures that the learned potential PET-MAD proposed. Each functional has its own relaxations. This quantity wasn't checked against measurements in GaN."], "members": [{"member": "-2%", "r²SCAN+rVV10": 2.99, "r²SCAN": 2.68, "PBEsol": 2.95, "LDA": 3.09}, {"member": "0%", "r²SCAN+rVV10": 5.88, "r²SCAN": 5.36, "PBEsol": 6.08, "LDA": 6.33}, {"member": "2%", "r²SCAN+rVV10": 9.63, "r²SCAN": 9.01, "PBEsol": 10.42, "LDA": 10.35}], "agreement": {"margin": 0.05, "all methods": {"on_each_member's_sign": {"agree": 3, "disagree": 0}, "on_each_pair's_order": {"agree": 3, "disagree": 0}}, "r²SCAN against r²SCAN+rVV10": {"on_each_member's_sign": {"agree": 3, "disagree": 0}, "on_each_pair's_order": {"agree": 3, "disagree": 0}, "mean_difference": -0.483, "mean_absolute_difference_as_percent_of_the_mean_size": 7.8, "mean_absolute_difference_in_changes_between_members_as_percent_of_their_mean_size": 4.7}, "PBEsol against r²SCAN+rVV10": {"on_each_member's_sign": {"agree": 3, "disagree": 0}, "on_each_pair's_order": {"agree": 3, "disagree": 0}, "mean_difference": 0.317, "mean_absolute_difference_as_percent_of_the_mean_size": 5.6, "mean_absolute_difference_in_changes_between_members_as_percent_of_their_mean_size": 12.5}, "LDA against r²SCAN+rVV10": {"on_each_member's_sign": {"agree": 3, "disagree": 0}, "on_each_pair's_order": {"agree": 3, "disagree": 0}, "mean_difference": 0.423, "mean_absolute_difference_as_percent_of_the_mean_size": 6.9, "mean_absolute_difference_in_changes_between_members_as_percent_of_their_mean_size": 9.3}}}, {"quantity": "the wurtzite phase's thickness coupling kt², in %", "methods_and_checks": ["DFT, for one domain at 0 K, from structures that the learned potential PET-MAD proposed. Each functional has its own relaxations. This quantity wasn't checked against measurements in GaN."], "members": [{"member": "-2%", "r²SCAN+rVV10": 2.6, "r²SCAN": 2.1, "PBEsol": 2.3, "LDA": 2.8}, {"member": "0%", "r²SCAN+rVV10": 7.4, "r²SCAN": 6.2, "PBEsol": 7.0, "LDA": 8.2}, {"member": "2%", "r²SCAN+rVV10": 13.9, "r²SCAN": 12.4, "PBEsol": 14.1, "LDA": 15.0}], "agreement": {"margin": 0.15, "all methods": {"on_each_member's_sign": {"agree": 3, "disagree": 0}, "on_each_pair's_order": {"agree": 3, "disagree": 0}}, "r²SCAN against r²SCAN+rVV10": {"on_each_member's_sign": {"agree": 3, "disagree": 0}, "on_each_pair's_order": {"agree": 3, "disagree": 0}, "mean_difference": -1.07, "mean_absolute_difference_as_percent_of_the_mean_size": 13.4, "mean_absolute_difference_in_changes_between_members_as_percent_of_their_mean_size": 8.8}, "PBEsol against r²SCAN+rVV10": {"on_each_member's_sign": {"agree": 3, "disagree": 0}, "on_each_pair's_order": {"agree": 3, "disagree": 0}, "mean_difference": -0.167, "mean_absolute_difference_as_percent_of_the_mean_size": 3.8, "mean_absolute_difference_in_changes_between_members_as_percent_of_their_mean_size": 5.3}, "LDA against r²SCAN+rVV10": {"on_each_member's_sign": {"agree": 3, "disagree": 0}, "on_each_pair's_order": {"agree": 3, "disagree": 0}, "mean_difference": 0.7, "mean_absolute_difference_as_percent_of_the_mean_size": 8.8, "mean_absolute_difference_in_changes_between_members_as_percent_of_their_mean_size": 8.0}}}, {"quantity": "the wurtzite phase's C33, in GPa", "methods_and_checks": ["DFT, for one domain at 0 K, from structures that the learned potential PET-MAD proposed. Each functional has its own relaxations. Against measurements, the stiffness of stress-free cells in r²SCAN+rVV10 had errors of −2 to +5% (5 values) in GaN."], "members": [{"member": "-2%", "r²SCAN+rVV10": 324.0, "r²SCAN": 322.0, "PBEsol": 309.0, "LDA": 328.0}, {"member": "0%", "r²SCAN+rVV10": 274.0, "r²SCAN": 274.0, "PBEsol": 259.0, "LDA": 274.0}, {"member": "2%", "r²SCAN+rVV10": 233.0, "r²SCAN": 233.0, "PBEsol": 218.0, "LDA": 233.0}], "agreement": {"margin": 1.5, "all methods": {"on_each_member's_sign": {"agree": 3, "disagree": 0}, "on_each_pair's_order": {"agree": 3, "disagree": 0}}, "r²SCAN against r²SCAN+rVV10": {"on_each_member's_sign": {"agree": 3, "disagree": 0}, "on_each_pair's_order": {"agree": 3, "disagree": 0}, "mean_difference": -0.667, "mean_absolute_difference_as_percent_of_the_mean_size": 0.2, "mean_absolute_difference_in_changes_between_members_as_percent_of_their_mean_size": 2.2}, "PBEsol against r²SCAN+rVV10": {"on_each_member's_sign": {"agree": 3, "disagree": 0}, "on_each_pair's_order": {"agree": 3, "disagree": 0}, "mean_difference": -15.0, "mean_absolute_difference_as_percent_of_the_mean_size": 5.4, "mean_absolute_difference_in_changes_between_members_as_percent_of_their_mean_size": 0.0}, "LDA against r²SCAN+rVV10": {"on_each_member's_sign": {"agree": 3, "disagree": 0}, "on_each_pair's_order": {"agree": 3, "disagree": 0}, "mean_difference": 1.33, "mean_absolute_difference_as_percent_of_the_mean_size": 0.5, "mean_absolute_difference_in_changes_between_members_as_percent_of_their_mean_size": 4.4}}}]}